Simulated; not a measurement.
{"formula": "Na4HgP2", "space_group": "R-3m", "property": "point defect", "of": {"defect": "Hg vacancy"}, "method": {"name": "r²SCAN+rVV10 supercell at one k-point, searched from several starting structures in PBEsol, corrected for its size, and set against HSE06's band edges", "program": "VASP 6.6.1, with our DFT code for the band edges and the permittivity, and pydefect 0.10.1 for the correction", "known_error": "This sort of defect wasn't checked systematically, but donors' levels deeper than 0.1 eV were 0.4 eV from measured ones on average, and anion vacancies' 0.6 eV, and localised holes were up to 0.8 eV too deep; formation energies were 0.5 eV off for Schottky and Frenkel pairs, nearly all in halides, and a like calculation of neutral oxygen vacancies was 0.8 eV off."}, "notes": ["Charges from +2 to −2 were calculated, in a supercell of 56 atoms whose images lie 9.9 Å apart. There, at one mean-value k-point, away from Γ, VASP relaxed 24 defect structures with PBEsol, and then, with r²SCAN+rVV10, the best at each charge that the defect held. A relaxation stops, often at its first step in the second functional, once it is predicted to gain under 4 meV more in the first or 8 meV in the second, and that gain is counted. One that runs out of steps may have up to 50 meV left. The size correction (after Kumagai and Oba) uses a static permittivity of 6.9 to 11.9 by axis.", "At a charge of 0 or above, the vacancy's holes can bond the anions around it in many ways. So further starting structures brought those anions together, or moved one towards the empty site. The most promising new structures, if any, were also relaxed in r²SCAN+rVV10, and count where it finds them clearly lower. A still lower one isn't ruled out.", "The remaining notes are on the crystal's structure and ground state.", "Without spin–orbit coupling, a narrow gap in r²SCAN+rVV10 of a compound of Sb, Te, Hg or Tl can be too wide as well as too narrow."], "caution": "Some of these results are doubtful; see the notes after them.", "values": {"host_band_gap_eV": 1.58, "stable_charges": [1, 0, -1, -2], "transition_levels": [{"charges": "+1/0", "above_valence_band_eV": 0.72, "below_conduction_band_eV": 0.87}, {"charges": "0/-1", "above_valence_band_eV": null, "below_conduction_band_eV": null}, {"charges": "-1/-2", "above_valence_band_eV": 1.55, "below_conduction_band_eV": 0.03, "kind": "hole localised at the defect"}], "formation_energy_with_fermi_level_at_valence_band_top_eV": {"+2": 0.82, "+1": 0.76, "0": 1.47, "-1": 2.81, "-2": 4.37}, "formation_energy_with_fermi_level_in_mid_gap_eV": 1.47, "growth_for_these_energies": {"favours_the_defect": "most", "chemical_potentials_from_elements_at_0_K_eV": {"Hg": -0.26}, "in_equilibrium_with": ["solid Na₅P₄ (structure by analogy)", "solid Na₃P from the Materials Project"]}, "opposite_growth": {"chemical_potentials_from_elements_at_0_K_eV": {"Hg": -0.16}, "in_equilibrium_with": ["solid NaHg₂ from the Materials Project", "solid Na₅P₄ (structure by analogy)"], "adds_to_formation_energy_eV": 0.1}, "unpaired_electrons": {"+1": 1, "0": 0, "-1": 1, "-2": 0}, "capture_of_a_carrier": {"charge_before": 1, "captures": "electron", "zero_phonon_line_eV": 0.87, "relaxation_energy_eV": 0.36, "mean_phonon_energy_meV": 29, "huang_rhys_factor": 12.4, "classical_barrier_to_nonradiative_capture_eV": 0.17, "emission_peak_if_radiative_eV": 0.5, "emission_width_at_300_K_eV": 0.34}}, "structure": {"cell": {"a": 4.949, "c": 25.442}, "sites": [["Na", "6c", 0, 0, 0.2066], ["Na", "6c", 0, 0, 0.4019], ["Hg", "3a", 0, 0, 0], ["P", "6c", 0, 0, 0.0937]], "relaxed_in": "r²SCAN+rVV10", "starting_structure": "a measured one from the Crystallography Open Database"}, "ground_state": {"method": "r²SCAN+rVV10", "program": "our DFT code", "energy_above_hull_meV_per_atom": 0, "magnetic_order": "none"}, "notes_on_the_results": {"notes": ["Aligned by the mean electrostatic potential, HSE06's valence-band top lies 0.25 eV below r²SCAN+rVV10's, and its conduction-band bottom 0.16 eV above r²SCAN+rVV10's, whose gap is 1.17 eV with the supercell's settings. These values leave out spin–orbit coupling, which narrows the ground state's gap by 0.06 eV. Unless it is said below, a deep level stays put while those edges move, so its depth changes by that edge's shift.", "The level (0/−1) isn't settled, since if the localised hole comes out too deep, it comes out too near the valence band. The crossing (0/−2) doesn't depend on that, and lies 1.45 eV above the valence-band top. At the level (−1/−2) the hole is localised on a pair of P that were 4.86 Å apart. Its energy is taken from the orbital that it empties, in the distorted cell with that orbital filled, since r²SCAN would spread it out, and moves with the valence-band top from r²SCAN to HSE06.", "At a charge of −2, its 2 nearest P (at first 2.38 Å away) move about 0.05 Å outwards. At a charge of 0, one P atom nearby moves 2.5 Å, into the empty site, and then has 1 P at 2.27 Å. At a charge of +1, with one unpaired electron and 84% of the atoms' spin on two P, one P atom nearby moves 2.4 Å, into the empty site, and then has 1 P at 2.18 Å. At a charge of −1 the defect has the localised hole. It is shared by two P, which close from 4.86 to 4.58 Å and hold 38% of its orbital each.", "At a charge of +1 the defect can capture an electron from the conduction-band bottom, which frees 0.87 eV. The atoms then move, by 2.6 amu^½ Å in mass-weighted distance, and give 0.36 eV to phonons, so the emission peaks at 0.50 eV. Of that relaxation, 0.14 eV is the correction for the cell's size, mostly for the ions' polarisation beyond it. The motion and its forces are only those within the cell. By the forces that set off that motion, the phonons' mean energy is 29 meV, and so the Huang–Rhys factor is 12. That makes the band 0.24 eV wide at half its height in the cold, and 0.34 eV at 300 K. The two states' parabolas cross 0.17 eV up, which is the classical barrier to capture without light. Any error in HSE06's gap passes into these energies. Stiff modes rule the phonons' mean energy, so the Huang–Rhys factor is a lower bound. In our tests in GaN, this method's emission peaks were 0.15 to 0.9 eV too low.", "These numbers aren't settled, and are only for information. Counted from the valence-band top, the runs put the level (0/−1) at 1.34 eV.", "The level (−1/−2) lies so near the conduction-band bottom that the charge −2 may not be stable. The charge −1 is stable by only 0.11 eV, which is within this method's error, so it may not be stable at all. Only the nearest neighbours are listed, so longer bonds may be left out."]}, "run_times": {"this_property": ["Our DFT code, r²SCAN single point, 2 runs (7 atoms): 5 s (50 k-points) and 8 s (256 k-points) on 4 vCPUs (AMD EPYC).", "Our DFT code, r²SCAN single point with band energies, 4 runs (7 atoms, 50 k-points): from 6 s (bands at 19 k-points) to 8 s (bands at 56 k-points) on 4 vCPUs (AMD EPYC), summing to 28 s.", "Our DFT code, HSE06 single point with band energies (7 atoms, 108 k-points, bands at 3 k-points): 36 s on 16 vCPUs (Intel Xeon).", "Our DFT code, r²SCAN single point with band energies (7 atoms, 108 k-points, bands at 4 k-points): 7 s on 4 vCPUs (Intel Xeon).", "Our DFT code, r²SCAN DFPT Γ-point phonons, permittivity and Born charges with their ground state (7 atoms, 108 k-points, further k-points of its own for the field's response): 50 s on 16 vCPUs (Intel Xeon).", "pydefect, finite-size charge corrections, 27 runs: 1 to 5 s each on 4 vCPUs, summing to 69 s.", "Its runs, timed or not, include those on the perfect crystal, and any on an element, but not those behind its hull of competing phases."]}}